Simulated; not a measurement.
{"formula": "Rb2PtUO6", "space_group": "Fm-3m", "property": "relaxed structure and formation energy", "method": {"name": "r²SCAN", "program": "dft", "known_error": "On compounds of Pa to Cm in our tests, with or without rVV10, it missed over 50 measured formation enthalpies by 0.07 to 0.08 eV per atom and 147 volumes by 2.2% on average. Its competing phases and elements may have used any of our builds. Put on one zero, their energies agreed within 0.13 meV per atom in nine of ten, but about one magnetic run in fifty ended in another state."}, "notes": ["A learned potential took the relaxation's first steps, and DFT finished it. No distortion of lower symmetry was looked for, except any that an order of spins or orbitals brings, so the crystal may be unstable against one.", "The values with spin–orbit coupling rest on a further run, with no atom moved. All the others leave it out. With Pa to Cm we haven't tested the coupling's effect on the formation energy against measurement, and it can differ much between functionals and between programs.", "The hull is built from a list of measured and predicted phases of these elements, in the same method. Most of those were relaxed by a learned potential and then loosely by DFT, which in a few left the potential's cell as it was.", "In our tests the cohesive energies of 22 transition metals missed by 0.4 eV per atom on average, and a compound carries its elements' errors in proportion.", "In our tests the cohesive energies of Th to Cm missed by up to 1 eV per atom.", "The formation energy is relative to bcc Rb, fcc Pt, α-U and O₂ molecules.", "Our list of phases has no other structure of this formula, so none was compared.", "Uranium has no stable isotope, so this crystal is radioactive.", "Where empty 5f levels set the gap, that in r²SCAN can be far narrower than a hybrid functional's, and we haven't tested it against measurement.", "With spin–orbit coupling a gap in r²SCAN is usually too narrow, so it needn't be nearer the real one than the gap without."], "values": {"formation_energy_eV_per_atom": -2.135, "energy_above_hull_meV_per_atom": 42, "cohesive_energy_eV_per_atom": 5.1, "band_gap_eV": 1.37, "gap_is_direct": false, "least_direct_gap_eV": 1.39, "density_g_per_cm3": 8.3, "volume_Å3_per_atom": 14.01, "magnetic_order": "none", "formation_energy_with_spin_orbit_eV_per_atom": -2.176, "band_gap_with_spin_orbit_eV": 1.11, "least_direct_gap_with_spin_orbit_eV": 1.11, "dimensions_of_bonding": 3, "is_polar": false, "nearest_neighbours_Å": {"Pt–O": 2.03, "U–O": 2.09, "Rb–O": 2.91}, "neighbours": {"Rb": "12 O at 2.91 Å [RbO₁₂ cuboctahedron]", "Pt": "6 O at 2.03 Å [PtO₆ octahedron]", "U": "6 O at 2.09 Å [UO₆ octahedron]", "O": "1 Pt at 2.03 Å, 1 U at 2.09 Å and 4 Rb at 2.91 Å"}, "shortest_distances_of_other_pairs_Å": {"Rb–Pt": 3.57, "Rb–U": 3.57}, "lowest_mixture_of_other_formulas": [{"formula": "Rb2UO4", "space_group": "I4/mmm", "share_of_atoms": 0.7, "formation_energy_eV_per_atom": -2.842, "structure_is_from": "the Materials Project"}, {"formula": "PtO2", "space_group": "Pnnm", "share_of_atoms": 0.3, "formation_energy_eV_per_atom": -0.625, "structure_is_from": "the Materials Project"}], "energy_above_that_mixture_meV_per_atom": 42}, "structure": {"cell": {"a": 8.244}, "sites": [["Rb", "8c", 0.25, 0.25, 0.25], ["Pt", "4a", 0, 0, 0], ["U", "4b", 0.5, 0.5, 0.5], ["O", "24e", 0.2468, 0, 0]], "relaxed_in": "r²SCAN", "before_relaxation": {"source": "a calculated one from the Alexandria database", "space_group": "Fm-3m", "cell": {"a": 8.33}, "sites": [["Rb", "8c", 0.25, 0.25, 0.25], ["Pt", "4a", 0, 0, 0], ["U", "4b", 0.5, 0.5, 0.5], ["O", "24e", 0.2479, 0, 0]]}}, "notes_on_the_results": {"notes": ["Through its 6 O, Pt shares corners with 6 U. Through its 6 O, U shares corners with 6 Pt. That count leaves out Rb.", "No moments survive from a start with parallel spins.", "The band gap is indirect, from X to Γ. The least direct gap lies at X."]}, "run_times": {"relaxation_and_ground_state": ["The learned potential PET-OMat, first guess at the structure, which DFT may not use (10 atoms): 13 s on 4 vCPUs (Intel Xeon).", "r²SCAN single point, 3 runs (10 atoms): from 5 s (4×4×4 k-mesh) to 9 s (7×7×7 k-mesh) on 4 vCPUs (Intel Xeon), summing to 22 s.", "r²SCAN relaxation (10 atoms, 4×4×4 k-mesh, 5 steps): 12 s on 4 vCPUs (Intel Xeon).", "r²SCAN single point with band energies, 3 runs (10 atoms, 4×4×4 k-mesh): from 5 s (bands at 18 k-points) to 16 s (bands at 15 k-points) on 4 vCPUs (Intel Xeon), summing to 30 s.", "r²SCAN+SOC single point with band energies (10 atoms, 4×4×4 k-mesh, bands at 9 k-points): 16 s on 4 vCPUs (Intel Xeon).", "r²SCAN+SOC single point with band energies (10 atoms, 4×4×4 k-mesh, with a search for the band edges over many further k-points): 10 s on 16 vCPUs (Intel Xeon).", "Together these used 8.9 vCPU-minutes."]}}